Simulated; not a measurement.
{"formula": "CaV3O7", "space_group": "Pnma", "property": "band gap", "method": {"name": "HSE06, without phonons or spin–orbit coupling", "program": "dft", "known_error": "In our tests on seven magnetic oxides of Ti or V, HSE06's gap was 0.9 to 2.2 eV wider than the measured one."}, "notes": ["HSE06's band edges were sought on its k-mesh, at points where the ground state's bands lie at or near their edges, and where its own levels pointed to a narrower gap. So a place that symmetry doesn't fix is usually taken from those bands, and is only rough.", "Excitations within a partly filled d shell can absorb light far below this gap.", "Coordinates of k are in the reciprocal axes of the conventional cell.", "The remaining notes are on the crystal's structure and ground state.", "r²SCAN+U can choose the wrong magnetic order, or give one to a crystal that really has none.", "A U can give moments to a compound with one d electron that really has none, as it does the metal SrVO₃, and VO₂, whose ions really pair."], "caution": "The crystal's structure or ground state is in some doubt; see the notes after the results.", "structure": {"cell": {"a": 10.5, "b": 10.348, "c": 5.275}, "sites": [["Ca", "4c", 0.0819, 0.25, 0.1941], ["V", "4c", 0.2897, 0.25, 0.7034], ["V", "8d", 0.1863, 0.5213, 0.7123], ["O", "4c", 0.4439, 0.25, 0.6878], ["O", "8d", 0.0397, 0.5677, 0.7307], ["O", "8d", 0.2202, 0.1198, 0.4707], ["O", "8d", 0.2263, 0.1201, 0.9463]], "relaxed_in": "r²SCAN+U (U = 1 eV on V)", "starting_structure": "a measured one from the Crystallography Open Database"}, "values": {"band_gap_eV": 3.89, "gap_type": "indirect", "valence_top_at": "zone-boundary point k = (0.5, 0, 0.5)", "conduction_bottom_at": "Γ", "least_direct_gap_eV": 3.96, "least_direct_gap_at": "near k = (0.5, 0.17, 0.5)", "sizes_of_the_largest_moments_within_atomic_spheres_μB": {"V": 0.71}}, "ground_state": {"method": "r²SCAN+U", "program": "dft", "energy_above_hull_meV_per_atom": 0, "band_gap_eV": 2.32, "magnetic_order": "antiferromagnetic", "kind_of_order_is_decided_in_this_method": false}, "notes_on_the_results": {"notes": ["The remaining notes are on the crystal's structure and ground state.", "The magnetic order is undecided, since the lowest states are too close to rank with confidence."]}, "run_times": {"this_property": ["HSE06 single point with band energies (44 atoms, 12 k-points, bands at 2 k-points, spin-polarised): 8.1 min on 32 vCPUs (AMD EPYC)."]}}